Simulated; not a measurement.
{"formula": "Ir2MoSi", "space_group": "P4/mmm", "property": "optical response and colour of a metal", "method": {"name": "r²SCAN", "program": "dft", "known_error": "In our tests on 21 metals, its reflectance near 633 nm missed the measured one by 4 percentage points in the median, but by 19 to 28 in copper, TiN and AuAl₂, and in an earlier test by 38 in VN."}, "notes": ["The spectrum is that of independent particles, without local fields or spin–orbit coupling. The free electrons' damping isn't calculated, but taken as 0.1 eV. The transitions between bands are smeared by 0.1 eV, and their lifetimes, which would smooth peaks and dips, are left out.", "A reflectance is a flat surface's at normal incidence, and the colour is that of its mirror reflection in daylight. They and ε are means over polarisations. The film is free-standing and has that mean ε, and the sunlight is AM1.5G. The sphere is far smaller than the wavelength, and a value for a range is a mean over photon energy. The dip is the lowest clear local minimum from 390 to 750 nm, and its place is only rough.", "These are the figures of the magnetic order that is given, and can change much with that order. The plasma energy and colour can be far off if the moments are false.", "The lowest plasmon is taken as the first energy at which ε₁ rises through zero with an ε₂ under 2, or under 5 if that zero is sharp."], "caution": "The crystal's structure or ground state is in some doubt; see the notes after the results.", "values": {"unscreened_plasma_energy_of_free_electrons_eV": 3.72, "least_unscreened_plasma_energy_over_polarisations_eV": 3.55, "polarisation_of_plasmon_and_onset": "along c", "lowest_plasmon_eV": null, "interband_onset_eV": null, "reflectance_percent": {"450 nm": 58, "550 nm": 53, "633 nm": 51, "650 nm": 51}, "permittivity_at_633_nm": {"ε1": 14, "ε2": 23}, "dip_in_reflectance": {"wavelength_nm": 690, "reflectance_percent": 51}, "interband_ε2": {"0.5 eV": 41, "0.75 eV": 25, "1 eV": 50, "1.25 eV": 29, "1.5 eV": 25, "2 eV": 23, "3 eV": 25, "5 eV": 12}, "colour_CIELAB": {"L*": 78, "a*": 0, "b*": -4, "C*": 4}, "sunlight_absorbed_by_an_opaque_piece_percent": 44, "daylight_through_a_10_nm_film_percent": 16, "width_of_hyperbolic_range_eV": 0.0, "absorption_of_a_small_sphere_in_water_um2_per_um3": {"400 to 700 nm": 7.7, "700 to 1350 nm": 4.0}, "mean_interband_ε2_from_800_to_2500_nm": 33}, "structure": {"cell": {"a": 2.811, "c": 7.011}, "sites": [["Ir", "2g", 0, 0, 0.2894], ["Mo", "1c", 0.5, 0.5, 0], ["Si", "1d", 0.5, 0.5, 0.5]], "relaxed_in": "r²SCAN", "starting_structure": "a calculated one from the Alexandria database"}, "ground_state": {"method": "r²SCAN", "program": "dft", "energy_above_hull_meV_per_atom": 75, "magnetic_order": "antiferromagnetic"}, "notes_on_the_results": {"notes": ["The free electrons' plasma energy is 3.72 eV (3.6 across c and 4.0 along c). The plasmon is given for light polarised along c, where the crystal conducts best. That polarisation's ε₁ first rises through zero at 0.85 eV, but with an ε₂ of 29 that is too damped to count as a plasmon. That polarisation has no plasmon up to 24 eV.", "Up to 8 eV, the mean ε₂ of the transitions between bands has local peaks of 50 at 1.0 eV and 31 at 2.7 eV. For light polarised along c, the ε₂ of the transitions between bands is already over 1 at 0.3 eV, the lowest energy that is looked at, so no onset is given.", "The absorption of a small sphere of it in water has no strong, clear peak between 0.5 and 5 eV, but rises to 44 μm² per μm³ by 5 eV. The sphere's plasmon needs ε₁ near −3.5 and a small ε₂.", "From 7.06 eV to 7.50 eV, ε₁ is negative for one polarisation and positive for another, and that is the widest of several such stretches. But to count as hyperbolic it has to be larger in size than ε₂ in both, and no such range is 0.05 eV wide. Within that stretch it comes nearest at 7.40 eV, where ε is −1.7 + 6.1i across c and 0.73 + 8.2i along c.", "The remaining notes are on the crystal's structure and ground state.", "Only some starts reach its moments, and DFT often gives such a metal moments that the real one lacks, so this one's may not be real."]}, "run_times": {"this_property": ["r²SCAN single point with independent-particle optics (8 atoms, 810 k-points, 405-point k-mesh for the optics, 118 bands, k·p interpolation between the k-points, spin-polarised): 1.7 min on 4 vCPUs (AMD EPYC)."]}}